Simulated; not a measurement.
{"formula": "LiGaV4O8", "space_group": "I-4", "property": "lattice thermal conductivity", "of": {"temperature_K": 300}, "method": {"name": "the phonons' Boltzmann equation with three-phonon, four-phonon and isotope scattering but none by spins, and wave-like tunnelling between branches, on forces from r²SCAN+U", "program": "The DFT code, phono3py 4.13 and FourPhonon 1.3, with our own scripts for the force constants", "known_error": "Our test against measurement left out runs that failed such a check."}, "notes": ["The crystal is taken as perfectly ordered, and any mixing of its elements on one kind of site, as in a solid solution, would usually lower the conductivity, and greatly if their masses differ widely.", "An element's sites are numbered in the order in which the structure lists them.", "Wavevectors q are in the reciprocal axes of the conventional cell.", "The remaining notes are on the crystal's structure and ground state.", "In our tests on oxides, the gap in r²SCAN with a U missed measured ones by 0.5 eV on average, and was about as often too wide as too narrow.", "r²SCAN+U can choose the wrong magnetic order, or give one to a crystal that really has none.", "With a U, an order of the d orbitals can distort a crystal far more than it really does."], "caution": "Some of these results are doubtful; see the notes after them.", "values": {"conductivity_W_per_m_K": null}, "structure": {"cell": {"a": 5.921, "c": 8.261}, "sites": [["Li", "2a", 0, 0, 0], ["Ga", "2c", 0, 0.5, 0.25], ["V", "8g", 0.0002, 0.2564, 0.6296], ["O", "8g", 0.0054, 0.2408, 0.3806], ["O", "8g", 0.009, 0.7306, 0.8646]], "relaxed_in": "r²SCAN+U (U = 1 eV on V)", "starting_structure": "a guess, made by putting other elements into another crystal's structure, and relaxing or resizing it with learned potentials"}, "ground_state": {"method": "r²SCAN+U", "program": "dft", "energy_above_hull_meV_per_atom": 3, "magnetic_order": "antiferromagnetic"}, "notes_on_the_results": {"notes": ["The conductivity isn't settled, since the fitted force constants miss the cubic forces by 26.8%, where the limit is 25%. That is a failure of the fit, which in a magnet or a metal can come of the electrons changing their state as the atoms move.", "The solution itself came to 28.0 W/(m K), as a mean over directions. That and the figures below may be far off, and count as no values. The force constants were fitted to the forces in 50 randomly displaced supercells, with Born charges found by perturbation theory with PBEsol+U, on the crystal as relaxed in that, with a U of 2.4 eV on V.", "By direction, the solution came to 26.8 W/(m K) in the plane of a and b, and 30.3 along c.", "The forces are those of the antiferromagnetic state that was calculated, at 0 K. Its spins or orbitals then have less symmetry than the crystal, so the fit averages the force constants over their domains, and misses the harmonic forces by 3.2%. Heat that the spins carry is left out, and so is their scattering of phonons. That scattering would lower the lattice's part, above all where the spins are disordered. In our test at 300 K, MnF₂, MnO and MnTe, and NiO and Fe₂O₃ with a U, came out at 0.7 to 1.4 times their measured conductivities, but Cr₂O₃ at 3.4 times.", "The heat capacity is 2.93 MJ/(m³ K). In displacements as large as classical thermal motion's, the cubic forces are 17% of the harmonic ones. The strongest bonds set that figure, which says little of a loosely held atom. Over all the modes, most of which carry little heat, the phonons' widths are on average 0.7% of their frequencies. Four-phonon collisions make 3% of the scattering of those that carry the heat.", "Half of the heat is carried by phonons below 80 cm⁻¹, and nine tenths below 150, in a spectrum that reaches 697. Half is carried by free paths of over 150 nm, in modes that hold 0.75% of the heat capacity. Half is carried by phonons that are faster than 3.9 km/s, and half by those that live longer than 35 ps. These medians follow whichever modes still carry the heat, so more scattering can raise them.", "By frequency, 24% of the heat is carried below 50 cm⁻¹, and from there, in steps of 25 cm⁻¹, the shares are 19, 22, 15, 10, 3, 2 and 1%, with 4% above 225. By branch, counted from the lowest at each wavevector, the first 6 carry 29, 38, 24, 1, 1 and 1%, and the other 36 together 5%.", "These are the 8 modes with the largest shares of the heat on this mesh of 490 wavevectors, each with its number of equivalent wavevectors, its frequency, speed and lifetime, and their joint share: branch 3 at q = (1/7, 0, 1/5), ×8, 86 cm⁻¹, 7.2 km/s, 38 ps, 5.1%; branch 2 at q = (1/7, 0, 0), ×4, 34 cm⁻¹, 4.2 km/s, 160 ps, 4.5%; branch 3 at q = (1/7, 0, 0), ×4, 59 cm⁻¹, 7.2 km/s, 55 ps, 4.3%; branch 2 at q = (1/7, 0, 1/5), ×8, 47 cm⁻¹, 4.1 km/s, 90 ps, 4.0%; branch 1 at q = (1/7, 0, 0), ×4, 30 cm⁻¹, 3.9 km/s, 140 ps, 3.2%; branch 1 at q = (0, 0, 1/5), ×2, 36 cm⁻¹, 4.3 km/s, 200 ps, 2.9%; branch 2 at q = (0, 0, 1/5), ×2, 36 cm⁻¹, 4.3 km/s, 200 ps, 2.9%; branch 2 at q = (1/7, 1/7, 1/5), ×8, 59 cm⁻¹, 4.1 km/s, 66 ps, 2.6%. The modes nearest Γ also stand for the longer waves that the mesh misses, so their shares, and those of the lowest frequencies, depend on the mesh.", "It would be 3% higher without four-phonon scattering, 1% higher with one isotope of each element, and the same by relaxation times, which treat every collision as resisting the flow. Tunnelling between modes gives 1% of it, or 0.24 W/(m K), which is left out of the shares of the heat above. Our own correction for the longest sound waves, which phono3py's mesh samples poorly, gives 17% of the conductivity. In grains of 100 nm, whose walls scatter every phonon, it is 11.5 W/(m K), or 41% as much. Of the heat in those grains, tunnelling aside, half is carried below 109 cm⁻¹ and nine tenths below 214, and the lowest three branches carry 79%. With tunnelling, the conductivity within such a grain is 11.4 W/(m K) along a, 11.4 along b and 11.7 along c.", "By the fitted force constants, the lowest optical mode at Γ is 176 cm⁻¹, with 83% of its kinetic energy on V and 16% on O (13% on O2); and the lowest mode of the waves that double the cell, at q = (1/2, 0, 1/2), is 109 cm⁻¹, with 58% of its kinetic energy on V, 29% on O (15% on O2 and 14% on O1) and 13% on Ga. A mode can be low because its atoms are heavy, so these shares needn't show which atom is held most loosely.", "A separate calculation of its harmonic spectrum, by frozen waves, found no imaginary mode at its own wavevectors.", "The remaining notes are on the crystal's structure and ground state.", "The crystal's relaxation began in space group F-43m with 14 atoms in the primitive cell, and didn't keep that symmetry."]}, "run_times": {"this_property": ["Drawing of randomly displaced supercells: 3 s on 4 vCPUs (AMD EPYC).", "r²SCAN+U single point, 54 runs (spin-polarised): from 38 s (112 atoms, 4 k-points) to 14 min (140 atoms, 2×2×2 k-mesh) on 16 vCPUs, summing to 2.9 h.", "PBEsol+U single point, 2 runs (28 atoms, 36 k-points, spin-polarised): 28 to 30 s each on 4 vCPUs (Intel Xeon).", "PBEsol+U search for the lowest filling of the orbitals (28 atoms, 8 k-points, spin-polarised, light settings): 2.7 min on 4 vCPUs (Intel Xeon).", "PBEsol+U relaxation, 2 runs (28 atoms, spin-polarised): 15 s (36 k-points, 8 steps) and 54 s (150 k-points, 2 steps) on 16 vCPUs.", "PBEsol+U single point with band energies, 3 runs (28 atoms, 150 k-points, spin-polarised): from 26 s (bands at 30 k-points) to 77 s (bands at 99 k-points) on 16 vCPUs, summing to 2.5 min.", "PBEsol+U DFPT permittivity and Born charges with their ground state (28 atoms, 90 k-points, further k-points of its own for the field's response, spin-polarised): 4.0 min on 16 vCPUs (AMD EPYC).", "phono3py and FourPhonon, phonon Boltzmann transport with three-phonon scattering and randomly sampled four-phonon processes, after a fit of force constants to given forces (14 atoms, 490 three-phonon q-points): 4.8 min on 16 vCPUs (AMD EPYC).", "Together these used 50 vCPU-hours."]}}